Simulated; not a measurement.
{"series": "Ions by the loss of hfac from Ir(hfac)L (L neutral), in the gas", "what_changes": "the ligand L", "about": "These values are gathered from the members' own records, and the series may have further members that aren't given here. A pair of members is compared in the methods that have both. The methods disagree on it if two put it in opposite orders, each by more than any stated margin, and it's otherwise too close to tell if one is within that margin. Signs are counted likewise. A percentage is null where the mean size is within the margin. Agreement between methods doesn't show that they're right.", "quantities": [{"quantity": "the threshold at 0 K of dissociative attachment, with the electron on what is lost, in eV", "methods_and_checks": ["A threshold is the least energy that an electron has to bring for the parts at rest, with no barrier or resonance calculated, and a negative one means that the step gives out energy. Single points in PySCF, in a triple-zeta basis with diffuse functions (quadruple zeta for CCSD(T)), on ωB97X-D3(BJ) structures, with a shared spin–orbit shift and, unless the value is vertical, zero-point energy. A member may never have been made. Each ion has the lowest form that any start reached. Other isomers weren't searched for, and may lie lower. Thresholds of attachment aren't checked against measurements."], "members": [{"member": "e⁻ + Ir(hfac)(cod) → Ir(cod) + hfac⁻ (L = cod, 1,5-cyclooctadiene)", "ωB97M-V": 1.46, "PBE0-D3(BJ)": 1.4, "r²SCAN-D4": 1.47, "B2GP-PLYP-D3(BJ)": 1.55}, {"member": "e⁻ + Ir(hfac)(C2H4) → Ir(C2H4) + hfac⁻ (L = C2H4, ethylene)", "ωB97M-V": -0.09, "PBE0-D3(BJ)": -0.01, "r²SCAN-D4": 0.11, "B2GP-PLYP-D3(BJ)": -0.05}, {"member": "e⁻ + Ir(hfac)(CO) → Ir(CO) + hfac⁻ (L = CO, carbonyl)", "ωB97M-V": -0.33, "PBE0-D3(BJ)": -0.24, "r²SCAN-D4": -0.12, "B2GP-PLYP-D3(BJ)": -0.27}], "agreement": {"margin": 0.05, "all methods": {"on_each_member's_sign": {"agree": 2, "disagree": 1}, "on_each_pair's_order": {"agree": 3, "disagree": 0}}, "PBE0-D3(BJ) against ωB97M-V": {"on_each_member's_sign": {"agree": 2, "disagree": 0, "too_close_to_tell": 1}, "on_each_pair's_order": {"agree": 3, "disagree": 0}, "mean_difference": 0.0367, "mean_absolute_difference_as_percent_of_the_mean_size": 12.2, "mean_absolute_difference_in_changes_between_members_as_percent_of_their_mean_size": 8.4}, "r²SCAN-D4 against ωB97M-V": {"on_each_member's_sign": {"agree": 2, "disagree": 1}, "on_each_pair's_order": {"agree": 3, "disagree": 0}, "mean_difference": 0.14, "mean_absolute_difference_as_percent_of_the_mean_size": 22.3, "mean_absolute_difference_in_changes_between_members_as_percent_of_their_mean_size": 11.2}, "B2GP-PLYP-D3(BJ) against ωB97M-V": {"on_each_member's_sign": {"agree": 2, "disagree": 0, "too_close_to_tell": 1}, "on_each_pair's_order": {"agree": 3, "disagree": 0}, "mean_difference": 0.0633, "mean_absolute_difference_as_percent_of_the_mean_size": 10.1, "mean_absolute_difference_in_changes_between_members_as_percent_of_their_mean_size": 2.8}}}, {"quantity": "the threshold at 0 K of dissociative ionisation, in eV", "methods_and_checks": ["A threshold is the least energy that an electron has to bring for the parts at rest, with no barrier or resonance calculated, and a negative one means that the step gives out energy. Single points in PySCF, in a triple-zeta basis with diffuse functions (quadruple zeta for CCSD(T)), on ωB97X-D3(BJ) structures, with a shared spin–orbit shift and, unless the value is vertical, zero-point energy. A member may never have been made. Each ion has the lowest form that any start reached. Other isomers weren't searched for, and may lie lower. The check that follows covers only the members that are marked as within it. On 16 measured thresholds of dissociative ionisation (of halomethanes, three hydrides and three carbonyls), ωB97M-V is off by a mean of 0.25 eV (2.1%), which passes the limit of 3% that was set beforehand, as do its trends."], "members": [{"member": "e⁻ + Ir(hfac)(cod) → Ir(cod)⁺ + hfac + 2 e⁻ (L = cod, 1,5-cyclooctadiene)", "ωB97M-V": 11.3, "PBE0-D3(BJ)": 11.18, "r²SCAN-D4": 11.3, "B2GP-PLYP-D3(BJ)": 11.5}, {"member": "e⁻ + Ir(hfac)(C2H4) → Ir(C2H4)⁺ + hfac + 2 e⁻ (L = C2H4, ethylene)", "ωB97M-V": 11.36, "PBE0-D3(BJ)": 11.46, "r²SCAN-D4": 11.68, "B2GP-PLYP-D3(BJ)": 11.77}, {"member": "e⁻ + Ir(hfac)(CO) → Ir(CO)⁺ + hfac + 2 e⁻ (L = CO, carbonyl)", "ωB97M-V": 12.08, "PBE0-D3(BJ)": 12.32, "r²SCAN-D4": 12.63, "B2GP-PLYP-D3(BJ)": 12.66}], "agreement": {"margin": 0.05, "all methods": {"on_each_member's_sign": {"agree": 3, "disagree": 0}, "on_each_pair's_order": {"agree": 3, "disagree": 0}}, "PBE0-D3(BJ) against ωB97M-V": {"on_each_member's_sign": {"agree": 3, "disagree": 0}, "on_each_pair's_order": {"agree": 3, "disagree": 0}, "mean_difference": 0.0733, "mean_absolute_difference_as_percent_of_the_mean_size": 1.3, "mean_absolute_difference_in_changes_between_members_as_percent_of_their_mean_size": 46.2}, "r²SCAN-D4 against ωB97M-V": {"on_each_member's_sign": {"agree": 3, "disagree": 0}, "on_each_pair's_order": {"agree": 3, "disagree": 0}, "mean_difference": 0.29, "mean_absolute_difference_as_percent_of_the_mean_size": 2.5, "mean_absolute_difference_in_changes_between_members_as_percent_of_their_mean_size": 70.5}, "B2GP-PLYP-D3(BJ) against ωB97M-V": {"on_each_member's_sign": {"agree": 3, "disagree": 0}, "on_each_pair's_order": {"agree": 3, "disagree": 0}, "mean_difference": 0.397, "mean_absolute_difference_as_percent_of_the_mean_size": 3.4, "mean_absolute_difference_in_changes_between_members_as_percent_of_their_mean_size": 48.7}}}, {"quantity": "the threshold at 0 K of dissociative attachment, with the electron on what remains, in eV", "methods_and_checks": ["A threshold is the least energy that an electron has to bring for the parts at rest, with no barrier or resonance calculated, and a negative one means that the step gives out energy. Single points in PySCF, in a triple-zeta basis with diffuse functions (quadruple zeta for CCSD(T)), on ωB97X-D3(BJ) structures, with a shared spin–orbit shift and, unless the value is vertical, zero-point energy. A member may never have been made. Each ion has the lowest form that any start reached. Other isomers weren't searched for, and may lie lower. Thresholds of attachment aren't checked against measurements."], "members": [{"member": "e⁻ + Ir(hfac)(cod) → Ir(cod)⁻ + hfac (L = cod, 1,5-cyclooctadiene)", "ωB97M-V": 5.08, "PBE0-D3(BJ)": 4.96, "r²SCAN-D4": 4.93, "B2GP-PLYP-D3(BJ)": 5.29}, {"member": "e⁻ + Ir(hfac)(C2H4) → Ir(C2H4)⁻ + hfac (L = C2H4, ethylene)", "note": "The triplet of Ir(C2H4)⁻ lies too close to its singlet to be sure of its spin. In ωB97M-V, Ir(C2H4)⁻ is a mixture of spins (⟨S²⟩ is 0.20, against 0.00 for a pure singlet), and no energy is corrected for that.", "ωB97M-V": 3.43, "PBE0-D3(BJ)": 3.33, "r²SCAN-D4": 3.36, "B2GP-PLYP-D3(BJ)": 3.67}, {"member": "e⁻ + Ir(hfac)(CO) → Ir(CO)⁻ + hfac (L = CO, carbonyl)", "ωB97M-V": 2.78, "PBE0-D3(BJ)": 2.56, "r²SCAN-D4": 2.62, "B2GP-PLYP-D3(BJ)": 2.42}], "agreement": {"margin": 0.05, "all methods": {"on_each_member's_sign": {"agree": 3, "disagree": 0}, "on_each_pair's_order": {"agree": 3, "disagree": 0}}, "PBE0-D3(BJ) against ωB97M-V": {"on_each_member's_sign": {"agree": 3, "disagree": 0}, "on_each_pair's_order": {"agree": 3, "disagree": 0}, "mean_difference": -0.147, "mean_absolute_difference_as_percent_of_the_mean_size": 3.9, "mean_absolute_difference_in_changes_between_members_as_percent_of_their_mean_size": 5.2}, "r²SCAN-D4 against ωB97M-V": {"on_each_member's_sign": {"agree": 3, "disagree": 0}, "on_each_pair's_order": {"agree": 3, "disagree": 0}, "mean_difference": -0.127, "mean_absolute_difference_as_percent_of_the_mean_size": 3.4, "mean_absolute_difference_in_changes_between_members_as_percent_of_their_mean_size": 3.9}, "B2GP-PLYP-D3(BJ) against ωB97M-V": {"on_each_member's_sign": {"agree": 3, "disagree": 0}, "on_each_pair's_order": {"agree": 3, "disagree": 0}, "mean_difference": 0.03, "mean_absolute_difference_as_percent_of_the_mean_size": 7.2, "mean_absolute_difference_in_changes_between_members_as_percent_of_their_mean_size": 26.1}}}]}